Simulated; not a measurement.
{"material": "amorphous Al₇₄P₂₆ oxide", "family": "silicate glasses and oxynitrides", "design": {"base": "Al", "second": "P", "second_percent": 26, "third": null, "third_percent": 0, "fourth": null, "fourth_percent": 0, "nitrogen": 0}, "nominal_atomic_percent": {"Al": 26.81, "O": 63.77, "P": 9.42}, "method": "One cell of this glass, which learned potentials quenched from the melt and DFT then relaxed. One cell's values scatter about the glass's. Springs kept the hot anions from pairing. So fast a quench leaves more disorder than a real glass has, and the composition may really crystallise or unmix. VASP then calculated the cells in r²SCAN+rVV10 at one k-point, without spin. A cell counts as relaxed if no force is over 0.15 eV/Å. A learned potential proposes how the ions follow a strain or a field, and directions in which it slides are pinned. That can leave one cell's modulus a fifth too high. The moduli are Voigt's averages, an upper bound. Neighbours are counted within 1.32 times the cation's usual distance to its three nearest anions, and their means are over the cations. The mean bond length averages each kind of bond's median. The formation energy is from the elements' crystals and molecules, whose runs had their own cutoff and k-meshes, with no correction. The electrons' responses are plain r²SCAN's. The spectrum is of independent electrons on a finer mesh, with the empty bands raised by HSE06's shift. Tauc's line is fitted where α is 30,000 to 200,000 per cm, and no gap is given where it ends well below the cells' lowest transitions. The index is at 633 nm, from ε∞ in a finite field, with that spectrum's dispersion.", "check_against_measurements": {"summary": "Against measurements on dense films and bulk glasses of oxides and oxynitrides, this method's mean error, and its root-mean-square error in a change, were: density 1% low and 5% (45 cases); Young's modulus 18% low and 21% (29 cases); index 1% high and 3% (34 cases); dielectric constant κ 3% low and 37% (76 cases); Tauc gap 13% low and 23% (31 cases, and 1 with no value). Over amorphous materials of all sorts, they were 1% high and 2% for 50 bond lengths, and 1% high and 13% for 53 coordination numbers. No formation energy or thermal conductivity was compared.", "properties": {"density": {"bar": "met", "least_change_taken_as_resolved": "12%"}, "Young's modulus": {"bar": "missed, with an error in a change of 21% (23% among films), against a bar of 11% and 64% for predicting no change", "least_change_taken_as_resolved": "26%"}, "refractive index": {"bar": "missed, with an error in a change of 4.1% among films, against a bar of 3.5% and 19% for predicting no change", "least_change_taken_as_resolved": "7%"}, "dielectric constant κ": {"bar": "missed, with an error in a change of 37% (45% among films), against a bar of 15% and 90% for predicting no change", "least_change_taken_as_resolved": "45%"}, "Tauc gap": {"bar": "missed, with an error in a change of 23%, against a bar of 9% and 39% for predicting no change", "least_change_taken_as_resolved": "26%"}, "mean bond length": {"bar": "missed, with an error in a change of 2.7% among films, against a bar of 2% and 22% for predicting no change", "least_change_taken_as_resolved": "4%"}, "mean coordination number": {"bar": "missed, with an error in a change of 13% (15% among films), against a bar of 10% and 69% for predicting no change", "least_change_taken_as_resolved": "17%"}}}, "atoms_in_the_cell": {"Al": 27, "O": 63, "P": 9}, "density_g_per_cm3": 2.799, "youngs_modulus_gpa": 95.248, "mean_coordination": 4.222, "mean_bond_length_angstrom": 1.72, "formation_energy_ev_per_atom": -2.983, "bulk_modulus_gpa": 64.553, "shear_modulus_gpa": 37.975, "failures": [], "structure_from_the_learned_potential": {"cubic_cell_side_angstrom": 10.583, "positions_angstrom": {"Al": [[2.176, 7.49, 6.933], [9.305, 2.917, 7.751], [4.189, 9.132, 2.601], [7.265, 1.777, 1.887], [4.849, 1.096, 6.629], [7.653, 4.917, 9.597], [8.344, 4.122, 5.319], [5.096, 3.615, 0.783], [10.181, 5.505, 7.472], [2.616, 6.961, 3.823], [8.516, 7.209, 1.325], [8.048, 4.814, 2.325], [0.416, 0.749, 9.504], [9.906, 3.049, 2.633], [7.77, 1.148, 5.342], [2.532, 0.06, 0.792], [5.219, 6.751, 8.231], [2.498, 5.451, 8.965], [8.163, 7.493, 4.354], [2.472, 1.686, 4.962], [2.47, 2.91, 10.501], [5.039, 7.29, 5.262], [7.146, 9.648, 7.531], [5.063, 3.595, 8.692], [7.609, 6.68, 7.034], [1.359, 2.962, 7.58], [5.153, 1.802, 3.575]], "O": [[8.431, 3.132, 1.672], [7.137, 1.414, 0.178], [8.485, 2.58, 6.137], [6.818, 7.125, 5.412], [9.518, 7.983, 5.328], [1.102, 9.591, 0.836], [5.023, 7.23, 9.923], [0.641, 3.977, 1.976], [6.6, 4.396, 5.216], [1.978, 2.983, 3.829], [4.748, 5.828, 4.306], [8.777, 5.528, 6.23], [6.903, 1.68, 3.89], [6.76, 5.687, 8.229], [4.602, 3.426, 4.05], [9.106, 4.128, 3.76], [7.393, 8.521, 1.227], [6.542, 0.259, 6.329], [5.29, 2.56, 7.371], [0.106, 1.948, 8.303], [4.221, 7.165, 6.777], [4.038, 8.203, 4.096], [6.559, 8.038, 7.694], [0.108, 3.923, 6.829], [7.178, 10.258, 9.127], [9.339, 7.267, 7.716], [1.836, 3.81, 9.135], [8.091, 1.939, 8.58], [7.546, 8.972, 3.7], [2.42, 5.377, 3.037], [8.903, 9.616, 7.12], [2.962, 3.44, 1.555], [9.132, 4.517, 8.693], [8.074, 0.189, 2.125], [5.514, 2.27, 1.887], [5.731, 9.979, 2.409], [1.222, 0.428, 4.647], [10.139, 7.799, 1.306], [4.708, 5.36, 1.0], [4.167, 5.155, 8.442], [10.433, 9.556, 3.07], [2.843, 8.384, 8.386], [10.433, 1.428, 2.835], [2.507, 2.212, 6.586], [9.287, 0.355, 4.784], [1.669, 10.531, 8.586], [4.13, 2.834, 10.045], [9.391, 0.386, 10.086], [4.025, 10.448, 7.615], [1.664, 7.949, 2.67], [4.041, 7.718, 1.535], [3.584, 10.1, 10.077], [1.57, 1.441, 0.164], [6.365, 4.633, 2.775], [8.136, 5.666, 0.596], [0.704, 8.689, 6.937], [1.92, 6.919, 5.341], [8.386, 6.498, 2.945], [2.71, 6.317, 10.489], [3.229, 10.551, 2.333], [1.306, 6.16, 7.89], [4.177, 1.055, 4.886], [6.31, 3.892, 10.026]], "P": [[0.591, 8.694, 1.945], [5.581, 4.576, 4.106], [7.969, 0.865, 9.65], [4.133, 6.655, 0.44], [7.203, 9.561, 2.341], [10.497, 0.334, 3.888], [2.027, 3.979, 2.672], [3.047, 9.865, 8.649], [9.83, 8.451, 6.76]]}}, "structure_relaxed_by_dft": {"cubic_cell_side_angstrom": 10.614, "positions_angstrom": {"Al": [[2.17, 7.506, 6.951], [9.329, 2.934, 7.777], [4.21, 9.144, 2.604], [7.283, 1.776, 1.882], [4.876, 1.098, 6.653], [7.674, 4.932, 9.63], [8.359, 4.136, 5.338], [5.113, 3.632, 0.792], [10.204, 5.527, 7.503], [2.621, 6.977, 3.83], [8.541, 7.221, 1.34], [8.057, 4.823, 2.324], [0.417, 0.765, 9.524], [9.921, 3.06, 2.64], [7.802, 1.157, 5.355], [2.538, 0.045, 0.782], [5.241, 6.765, 8.26], [2.51, 5.462, 8.992], [8.179, 7.504, 4.367], [2.486, 1.701, 4.979], [2.482, 2.913, 10.531], [5.046, 7.302, 5.278], [7.173, 9.672, 7.544], [5.083, 3.602, 8.728], [7.625, 6.697, 7.052], [1.356, 2.987, 7.603], [5.182, 1.821, 3.596]], "O": [[8.449, 3.142, 1.67], [7.165, 1.407, 0.174], [8.505, 2.595, 6.16], [6.833, 7.147, 5.426], [9.532, 7.989, 5.347], [1.106, 9.612, 0.865], [5.028, 7.256, 9.947], [0.634, 3.997, 2.015], [6.623, 4.414, 5.212], [2.011, 2.981, 3.825], [4.774, 5.847, 4.312], [8.788, 5.536, 6.259], [6.931, 1.683, 3.903], [6.784, 5.71, 8.263], [4.627, 3.442, 4.059], [9.103, 4.125, 3.771], [7.43, 8.542, 1.234], [6.574, 0.267, 6.351], [5.305, 2.561, 7.408], [0.107, 1.972, 8.331], [4.247, 7.16, 6.804], [4.054, 8.213, 4.098], [6.586, 8.06, 7.718], [0.1, 3.947, 6.86], [7.22, 10.298, 9.134], [9.368, 7.279, 7.735], [1.847, 3.82, 9.165], [8.122, 1.955, 8.614], [7.6, 8.99, 3.699], [2.431, 5.383, 3.06], [8.928, 9.623, 7.13], [2.954, 3.467, 1.549], [9.156, 4.532, 8.727], [8.084, 0.188, 2.129], [5.533, 2.281, 1.898], [5.757, 9.973, 2.426], [1.227, 0.451, 4.658], [10.161, 7.827, 1.36], [4.715, 5.379, 0.993], [4.185, 5.164, 8.485], [10.483, 9.6, 3.096], [2.848, 8.424, 8.371], [10.449, 1.443, 2.857], [2.495, 2.242, 6.598], [9.32, 0.362, 4.803], [1.653, 10.554, 8.601], [4.144, 2.854, 10.082], [9.422, 0.397, 10.106], [4.008, 10.501, 7.625], [1.665, 7.969, 2.692], [4.055, 7.73, 1.536], [3.573, 10.12, 10.08], [1.586, 1.436, 0.149], [6.372, 4.651, 2.77], [8.159, 5.681, 0.598], [0.695, 8.698, 6.942], [1.945, 6.934, 5.359], [8.395, 6.502, 2.958], [2.724, 6.346, 10.508], [3.251, 10.562, 2.32], [1.31, 6.172, 7.918], [4.2, 1.074, 4.908], [6.328, 3.909, 10.062]], "P": [[0.594, 8.721, 1.975], [5.6, 4.595, 4.107], [7.998, 0.873, 9.673], [4.145, 6.676, 0.435], [7.233, 9.58, 2.348], [10.53, 0.347, 3.906], [2.033, 3.993, 2.682], [3.036, 9.9, 8.651], [9.853, 8.46, 6.773]]}}, "run_times": ["melt and quench on the learned potential PET-MAD-S 1.6 (with VASP's single points, to correct its pressure), 6 runs (99 to 100 atoms): 3,727 to 7,573 s each on 4 vCPUs (AMD EPYC, Intel Xeon).", "r²SCAN+rVV10 relaxation in VASP, 6 runs (99 to 100 atoms): 205 to 643 s each on 16 vCPUs (AMD EPYC, Intel Xeon).", "r²SCAN response to a field in VASP, 4 runs (99 to 100 atoms): 425 to 1,529 s each on 16 vCPUs (AMD EPYC, Intel Xeon).", "r²SCAN+rVV10 force constants in VASP, 4 runs (99 to 100 atoms): 342 to 653 s each on 16 vCPUs (AMD EPYC, Intel Xeon).", "r²SCAN+rVV10 elastic constants in VASP, 6 runs (99 to 100 atoms): 582 to 946 s each on 16 vCPUs (AMD EPYC, Intel Xeon).", "HSE06 levels in VASP, 4 runs (99 to 100 atoms): 113 to 148 s each on 16 vCPUs (AMD EPYC).", "r²SCAN optical spectrum in VASP, 4 runs (99 to 100 atoms): 308 to 671 s each on 16 vCPUs (AMD EPYC, Intel Xeon).", "r²SCAN response to a field in VASP (again, by damped steps, as the Born charges had missed their sum rule) (100 atoms): 1,189 s on 16 vCPUs (AMD EPYC)."]}